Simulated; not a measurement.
{"what": "The passage of one Ca atom through monolayer 1H-MoS₂ with O in place of one S of the upper face.", "series": ["Metals through monolayer 1H-MoS₂ with O in place of one S of the upper face (the metal changes)", "Ca through openings in monolayer 1H-MoS₂ (the opening changes)", "Ca through sheets with O in place of one chalcogen of the upper face (the sheet changes)"], "method": "Plane-wave PAW DFT in our DFT code, with a smooth cutoff about 540 eV, Gaussian smearing of 0.01 eV, a dipole correction and a search for lower electronic states at each minimum and top. Structures, and every value that names no other method, are from r²SCAN+rVV10 on Γ alone, at its own lattice constant. The values of HSE06+rVV10, rev-vdW-DF2, RPBE are single points at those structures, and not their own minima or saddles. HSE06's rVV10 has our DFT code's own fitted damping. RPBE has no dispersion. Each value under energies includes the change that r²SCAN+rVV10 gave on a Γ-centred 3×3 k-mesh. The periodic cell is neutral, with one guest, and the sheet free-standing, with no substrate, metal film or field. Energies are static, with no zero-point or thermal terms, and with collinear spin and no spin–orbit coupling.", "search": "The learned potential PET-MAD-S 1.6 proposed the structures: it dropped the atom on up to ten spots of each face (or of one, where they're alike) and put it at 16 random places in the sheet, all within 2.4 Å of the defect's middle, and relaxed 14 ways through, of which 3 had their minima relaxed in DFT. The minima and tops given here were then relaxed in r²SCAN+rVV10, with every atom free and the cell fixed, the tops by a climbing elastic band. The atom was also dropped into the widest channel in r²SCAN+rVV10 itself. The path is the lowest over all those hops, which may be joined through copies by symmetry. Hops that looked far lower than the highest weren't climbed. No path was tried on which the atom stays behind in place of one of the sheet's, so a lower route may exist.", "lab_check": "The barriers are unchecked, as we found no measured one for a metal's passage through a known opening. Against related measurements, mostly on supported sheets or bulk crystals, r²SCAN+rVV10 missed two of our marks. Taking a top under the free atom's energy plus 0.3 eV as passable, it gave 4 of 5 reported outcomes (3 of them inferred with DFT's help), but not the only one that was blocked, Au at bilayer silica. For K on graphene it gave a binding 46% (0.46 eV) stronger, and a height just over 7% lower, than those on graphite, against marks of 25% and 7%. It met our marks on 6 bond lengths in graphene's holes (1.2% off on average; 4 are EXAFS fits of N-doped carbon powders) and on adatoms' sites and magnetism (5 of 6 right, but not Co's site).", "known_errors": "The search can miss a lower path or minimum. A second one, with other random starts and twice the effort, moved 5 of 58 random cases' barriers by over 0.1 eV: one down by 0.4 eV (53%), and four up by 8 to 14%. Another learned potential led DFT to a barrier over 0.1 eV lower in 2 of 27 (by 4 to 5%), and to such a deeper minimum in 1 of 28 (by 7% of its binding). Cells about twice as large moved 10 barriers by 0.05 eV on average (1.5% of their mean, but 45% of the smallest), and their binding energies by up to 7%, though the cases that depend most on the k-mesh weren't among them. In 4 cases VASP, on the same structures, differed by up to 0.02 eV in the barrier (at most 8%) and up to 0.13 eV in the binding energy (29% of that one).", "definitions": "A minimum counts if the guest has pulled none of the sheet's atoms from its place and lies within 3.2 Å of the defect's axis, or else only where no other was found. A landing is the lowest such one that an atom dropped from that side relaxed into, which can lie within the sheet, or at which the proposed paths stopped at over 2.1 Å from the middle on that side, if the way from there has the same top. A barrier is the path's top over that landing, so it leaves out the energy to get away again afterwards. The binding energy is the free atom's and the empty sheet's, less that of the deepest minimum that counts, which needn't lie on the path. A height is over the sheet's middle plane, as that lies about the atom. The solid metal is fcc Ca.", "doubts": ["Some of these results are doubtful; see the notes after them."], "empty_sheet": {"cell": "Mo27S53O1", "unstrained_lattice_constant_A": 3.172, "faces_are_alike": false, "widest_straight_channel_radius_to_the_nuclei_A": 1.78, "cell_moment_muB": {"r²SCAN+rVV10": 0.0, "HSE06+rVV10": 0.0, "rev-vdW-DF2": 0.0, "RPBE": 0.0}, "highest_filled_and_lowest_empty_level_from_the_upper_vacuum_eV": {"r²SCAN+rVV10": [-6.13, -4.46], "HSE06+rVV10": [-6.46, -4.34]}, "about": "This is the lowest form that was found from starts near the plain cut. One whose atoms have hopped to other sites could be lower.", "largest_move_as_the_opening_relaxed_A": 0.18}, "free_atom_moment_muB": {"r²SCAN+rVV10": 0.0, "HSE06+rVV10": 0.0, "rev-vdW-DF2": 0.0, "RPBE": 0.0}, "outcome": "In r²SCAN+rVV10 the cell's moment is 2 μB at the upper landing and 0 at the top, so the barrier assumes that the spin changes freely on the way.", "energies": {"barrier_from_above_eV": {"r²SCAN+rVV10": 6.48, "HSE06+rVV10": 6.11, "rev-vdW-DF2": 6.12, "RPBE": 6.35}, "barrier_from_below_eV": {"r²SCAN+rVV10": 5.55, "HSE06+rVV10": 5.19, "rev-vdW-DF2": 5.3, "RPBE": 5.64}, "binding_energy_eV": {"r²SCAN+rVV10": 2.66, "HSE06+rVV10": 2.47, "rev-vdW-DF2": 2.05, "RPBE": 1.34}, "top_over_the_free_atom_eV": {"r²SCAN+rVV10": 3.81, "HSE06+rVV10": 3.64, "rev-vdW-DF2": 4.07, "RPBE": 5.01}, "deepest_minimum_over_the_solid_metal_eV": {"r²SCAN+rVV10": -0.43}, "top_over_the_solid_metal_eV": {"r²SCAN+rVV10": 6.05}, "deepest_minimum_over_an_adatom_on_the_perfect_sheet_eV": {"r²SCAN+rVV10": -0.9, "HSE06+rVV10": -0.92, "rev-vdW-DF2": -0.7, "RPBE": -0.59}, "top_over_an_adatom_on_the_perfect_sheet_eV": {"r²SCAN+rVV10": 5.58, "HSE06+rVV10": 5.18, "rev-vdW-DF2": 5.42, "RPBE": 5.76}}, "agreement": {"barrier_from_above": "The 4 functionals span 0.37 eV (6% of r²SCAN+rVV10's value), and agree on the sign.", "binding_energy": "The 4 functionals span 1.32 eV (50% of r²SCAN+rVV10's value), and agree on the sign.", "top_over_the_free_atom": "The 4 functionals span 1.37 eV (36% of r²SCAN+rVV10's value), and agree on the sign."}, "rates": {"about": "log₁₀ of the passages a second of an atom at the upper landing, by Arrhenius's law with an assumed, and not calculated, attempt frequency of 10¹³ per second. It leaves out getting away on the far side, and the atom's leaving by easier ways.", "at_100_C": {"r²SCAN+rVV10": -74.5, "HSE06+rVV10": -69.5, "rev-vdW-DF2": -69.7, "RPBE": -72.8, "spread_in_decades": 5.0}, "at_400_C": {"r²SCAN+rVV10": -35.5, "HSE06+rVV10": -32.7, "rev-vdW-DF2": -32.8, "RPBE": -34.5, "spread_in_decades": 2.8}}, "landing_from_above": {"height_A": 2.9, "nearest_neighbours_A": {"O": [2.08], "S": [2.71, 2.72], "Mo": [3.32, 3.33]}, "guest_hirshfeld_moment_muB": 0.0, "guest_bader_charge_e": 1.58, "largest_move_of_a_sheet_atom_A": 0.08, "cell_moment_muB": {"r²SCAN+rVV10": 2.0, "HSE06+rVV10": 2.0, "rev-vdW-DF2": 2.0, "RPBE": 2.0}, "about_the_moments": "On the finer k-mesh r²SCAN+rVV10 gives the cell 1.56 μB, so these moments, and the splitting of any levels, come partly from the coarser one.", "highest_filled_and_lowest_empty_level_from_the_upper_vacuum_eV": {"r²SCAN+rVV10": [-3.68, -3.45], "HSE06+rVV10": [-3.81, -3.35]}}, "landing_from_below": {"height_A": -3.37, "nearest_neighbours_A": {"S": [2.62, 2.63, 2.63], "Mo": [3.34]}, "guest_hirshfeld_moment_muB": 0.05, "guest_bader_charge_e": 1.52, "largest_move_of_a_sheet_atom_A": 0.09, "cell_moment_muB": {"r²SCAN+rVV10": 2.0, "HSE06+rVV10": 2.0, "rev-vdW-DF2": 1.99, "RPBE": 2.0}, "about_the_moments": "On the finer k-mesh r²SCAN+rVV10 gives the cell 1.56 μB, so these moments, and the splitting of any levels, come partly from the coarser one.", "highest_filled_and_lowest_empty_level_from_the_upper_vacuum_eV": {"r²SCAN+rVV10": [-4.59, -4.41], "HSE06+rVV10": [-4.71, -4.41]}}, "top_of_the_path": {"height_A": -0.2, "nearest_neighbours_A": {"O": [2.07], "Mo": [2.35, 2.82, 2.82, 3.32, 3.32], "S": [2.46, 2.83, 2.83]}, "guest_hirshfeld_moment_muB": 0.0, "guest_bader_charge_e": 1.25, "sheet_bonds_opened": ["Mo–O from 2.06 to 4.10 Å", "Mo–S from 2.41 to 4.57 Å"], "sheet_bonds_made": ["Mo–S from 4.07 to 2.46 Å", "Mo–S from 4.02 to 2.47 Å"], "largest_move_of_a_sheet_atom_A": 1.73, "cell_moment_muB": {"r²SCAN+rVV10": 0.0, "HSE06+rVV10": 0.0, "rev-vdW-DF2": 0.0, "RPBE": 0.0}, "highest_filled_and_lowest_empty_level_from_the_upper_vacuum_eV": {"r²SCAN+rVV10": [-5.65, -5.01], "HSE06+rVV10": [-5.95, -4.88]}, "energy_of_bending_the_sheet_alone_eV": 7.46}, "path": {"about": "From above to below, in r²SCAN+rVV10, without the finer mesh. Energies count from the landing from above, and the images' include the smearing's entropy.", "steps": [{"minimum_eV": 0.0, "height_A": 2.9, "nearest_neighbours_A": {"O": [2.08], "S": [2.71, 2.72], "Mo": [3.32, 3.33]}}, {"hop": "climbed", "top_eV": 6.7, "images_height_A": [2.9, 2.76, 2.47, 1.09, -0.2, -1.23, -2.34, -3.04, -3.37], "images_eV": [0.0, 0.16, 3.23, 5.79, 6.7, 6.05, 4.9, 1.72, 1.01], "images_cell_moment_muB": [2.0, 0.0, 0.0, 0.0, 0.0, 0.0, 0.0, 0.0, 2.0]}, {"minimum_eV": 1.01, "height_A": -3.37, "nearest_neighbours_A": {"S": [2.62, 2.63, 2.63], "Mo": [3.34]}}], "crosses_this_far_from_the_axis_A": 1.2, "higher_paths_tops_eV": [7.58, 7.66]}, "structures": {"about": "Cartesian positions in Å, from r²SCAN+rVV10, of the guest and of 24 of the sheet's atoms about its way.", "cell": [[14.276, 8.242, 0.0], [-14.276, 8.242, 0.0], [0.0, 0.0, 17.0]], "empty": ["Mo 3.16 -1.82 -0.02", "Mo 1.52 0.88 -0.08", "S 3.10 0.01 1.53", "S 3.17 0.01 -1.58", "S -4.75 2.74 1.57", "S -4.76 2.75 -1.55", "Mo -1.52 0.88 -0.08", "O 0.00 0.00 1.00", "S 0.00 0.00 -1.73", "Mo -3.17 3.65 0.00", "S -1.55 2.68 1.53", "S -1.60 2.74 -1.58", "Mo 0.00 3.64 -0.02", "S 1.55 2.68 1.53", "S 1.60 2.74 -1.58", "Mo -3.16 -1.82 -0.02", "S -1.54 -2.68 1.53", "S -1.57 -2.75 -1.58", "Mo 0.00 -1.75 -0.08", "S 1.54 -2.68 1.53", "S 1.57 -2.75 -1.58", "Mo -4.74 0.92 0.00", "S -3.10 0.01 1.53", "S -3.17 0.01 -1.58"], "landing_from_above": ["Ca -0.80 -0.44 2.83", "Mo 3.17 -1.82 -0.03", "Mo 1.58 0.91 -0.11", "S 3.11 0.01 1.51", "S 3.20 0.01 -1.60", "S -4.76 2.75 1.57", "S -4.77 2.76 -1.53", "Mo -1.55 0.91 -0.11", "O 0.03 0.02 0.97", "S 0.00 0.00 -1.73", "Mo -3.17 3.65 0.02", "S -1.54 2.68 1.53", "S -1.60 2.77 -1.58", "Mo 0.01 3.65 -0.03", "S 1.57 2.69 1.51", "S 1.61 2.77 -1.60", "Mo -3.18 -1.84 -0.02", "S -1.56 -2.71 1.53", "S -1.60 -2.78 -1.57", "Mo 0.01 -1.80 -0.10", "S 1.56 -2.67 1.53", "S 1.60 -2.77 -1.58", "Mo -4.77 0.93 0.01", "S -3.13 0.01 1.53", "S -3.20 0.01 -1.57"], "landing_from_below": ["Ca -1.70 0.98 -3.46", "Mo 3.16 -1.82 -0.02", "Mo 1.56 0.91 -0.09", "S 3.10 0.01 1.52", "S 3.20 0.01 -1.58", "S -4.75 2.74 1.56", "S -4.79 2.76 -1.56", "Mo -1.54 0.89 -0.12", "O -0.01 0.00 0.91", "S 0.06 -0.03 -1.80", "Mo -3.20 3.66 -0.01", "S -1.55 2.68 1.48", "S -1.59 2.81 -1.58", "Mo 0.04 3.66 -0.03", "S 1.57 2.69 1.52", "S 1.63 2.76 -1.59", "Mo -3.16 -1.86 -0.03", "S -1.54 -2.70 1.52", "S -1.58 -2.79 -1.59", "Mo -0.01 -1.80 -0.09", "S 1.54 -2.69 1.52", "S 1.59 -2.78 -1.58", "Mo -4.77 0.94 -0.01", "S -3.10 0.01 1.48", "S -3.23 -0.03 -1.58"], "top_of_the_path": ["Ca -1.00 0.58 -0.28", "Mo 3.31 -1.91 -0.07", "Mo 1.81 0.75 -0.17", "S 3.27 -0.09 1.50", "S 3.42 -0.09 -1.66", "S -4.70 2.71 1.55", "S -4.71 2.72 -1.46", "Mo -3.02 1.74 0.04", "O 0.46 -0.26 0.91", "S 0.52 -0.30 -2.01", "Mo -3.16 4.15 0.04", "S -1.63 2.95 1.57", "S -1.68 3.00 -1.56", "Mo 0.03 3.72 -0.02", "S 1.55 2.57 1.46", "S 1.59 2.69 -1.60", "Mo -3.21 -1.88 -0.02", "S -1.45 -2.62 1.46", "S -1.54 -2.72 -1.60", "Mo 0.26 -1.94 -0.17", "S 1.71 -2.78 1.50", "S 1.79 -2.92 -1.66", "Mo -5.18 0.66 0.04", "S -3.36 -0.06 1.57", "S -3.44 -0.05 -1.56"]}, "notes_on_the_results": {"doubts": ["The finer k-mesh moved r²SCAN+rVV10's binding energy from 2.92 to 2.66 eV, so it probably depends on the cell's size too. On that mesh the guest leaves a band partly filled, which at this coverage costs an energy that a lone atom wouldn't pay."]}, "run_times": ["relaxation with r²SCAN+rVV10 in our DFT code (3 atoms): 6 s on 8 vCPUs (AMD EPYC).", "starting structures, relaxed by the learned potential PET-MAD-S 1.6 (81 atoms): 47 s on 4 vCPUs (AMD EPYC).", "r²SCAN+rVV10 relaxations in our DFT code, with searches for lower electronic states, 10 runs (81 to 82 atoms): 110 to 1,542 s each on 16 vCPUs (AMD EPYC, Intel Xeon).", "a search for resting places and paths, by the learned potential PET-MAD-S 1.6 (82 atoms): 1,711 s on 8 vCPUs (Intel Xeon).", "r²SCAN+rVV10 climbing elastic band in our DFT code, with a search for lower electronic states at its top, 3 runs (82 atoms): 1,856 to 3,152 s each on 16 vCPUs (AMD EPYC, Intel Xeon).", "single points in our DFT code, with searches for lower electronic states, by r²SCAN+rVV10, rev-vdW-DF2, RPBE, 5 runs (1 to 82 atoms): 111 to 2,269 s each on 16 vCPUs (AMD EPYC, Intel Xeon).", "HSE06+rVV10 single point in our DFT code, started from r²SCAN+rVV10's, with searches for lower electronic states, 4 runs (1 to 82 atoms): 17 to 156 s each on one H100.", "single points in our DFT code, with searches for lower electronic states, by r²SCAN+rVV10 (81 atoms): 177 s on 16 vCPUs (AMD EPYC).", "HSE06+rVV10 single point in our DFT code, started from r²SCAN+rVV10's, with searches for lower electronic states (81 atoms): 45 s on one H200.", "r²SCAN+rVV10 relaxation of the solid metal in our DFT code (1 atoms): 45 s on 8 vCPUs (AMD EPYC 9755)."]}